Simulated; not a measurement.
{"formula": "TiGeF6", "space_group": "Fm-3m", "property": "refractive index and optical absorption", "method": {"name": "r²SCAN+U by independent particles, moved to HSE06's gap, without excitons, local fields, phonons or spin–orbit coupling", "program": "dft", "known_error": "In our tests on 54 crystals with direct gaps over 1.2 eV, it missed the refractive index measured below the gap by 3% on average, while Abbe numbers were about a quarter too high, and absorption near the edge was often only half the measured."}, "notes": ["The onsets share the error of HSE06's gap. We have no test on such crystals, and in our tests on other compounds of early transition metals HSE06 was usually wider than the measured gap, mostly an edge of absorption, by 0.4 to 1.0 eV.", "The remaining notes are on the crystal's structure and ground state.", "In our tests on five chlorides and bromides, the gap in r²SCAN with a U was up to 1.5 eV too narrow. We have tested no fluoride, whose gap may be several eV too narrow."], "values": {"refractive_index_at_long_wavelengths": 1.63, "electronic_permittivity": 2.65, "refractive_index_at_589_nm": 1.66, "abbe_number": 26, "onset_of_direct_absorption_at_1_per_μm_eV": 4.31, "onset_above_band_gap_eV": 0.24, "onset_of_direct_absorption_at_10_per_μm_eV": 5.65, "direct_absorption_at_589_nm_per_μm": 0, "efficiency_of_an_ideal_solar_cell_0.5_μm_thick_by_direct_absorption_percent": 0.0}, "structure": {"cell": {"a": 8.2}, "sites": [["Ti", "4a", 0, 0, 0], ["Ge", "4b", 0.5, 0.5, 0.5], ["F", "24e", 0.229, 0, 0]], "relaxed_in": "r²SCAN+U (U = 1.4 eV on Ti)", "starting_structure": "a calculated one from the Alexandria database"}, "ground_state": {"method": "r²SCAN+U", "program": "dft", "energy_above_hull_meV_per_atom": 61, "magnetic_order": "none"}, "notes_on_the_results": {"notes": ["Every transition is moved up by 1.02 eV, which makes the least direct gap 4.06 eV, as in HSE06. That is also its band gap.", "The transition across r²SCAN+U's least direct gap, at L, is weak: its Kane energy 2|p|²/m is 0.03 eV, as a mean over polarisations. The first transition at that point whose mean Kane energy is 1 eV or more lies 1.55 eV higher.", "Up to 11 eV, the mean ε₂, smoothed, has peaks of 4.5 at 6.1 eV, 7.2 at 7.2 eV, 1.4 at 9.1 eV and 2.7 at 10.3 eV."]}, "run_times": {"this_property": ["HSE06 single point with band energies (8 atoms, 4×4×4 k-mesh, bands at 1 k-point): 8 s on 16 vCPUs (AMD EPYC).", "r²SCAN+U single point with independent-particle optics, 2 runs (8 atoms, 7×7×7 k-mesh): 7 s (1 k-point for the optics, 20 empty bands) and 64 s (34 empty bands) on 4 vCPUs (AMD EPYC).", "Together these used 6.9 vCPU-minutes."]}}